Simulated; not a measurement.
{"formula": "CaGa2As2", "space_group": "P6_3/mmc", "property": "surface energy and band edges", "of": {"face": "(1 0 -1 1)", "termination": "half a plane of CaGa2, with Ga at 0.50 Å beneath it as cut"}, "method": {"name": "r²SCAN on a slab, with HSE06 for the band edges that are marked so", "program": "dft", "known_error": "In our tests on ten faces, ionisation energies were on average 0.4 eV off in HSE06 and 0.8 in r²SCAN, and up to 1.1 and 1.7 too low (MgO), and seven faces' affinities 0.3 and 0.4 eV off on average, and up to 0.9 and 1.2; the surface energy is untested."}, "notes": ["The band edges given are the crystal's own.", "The surface stress is rough: in our test on one face of a metal, it went from 0.8 to 1.9 N/m with the mesh and the thickness.", "The cut leaves half of one plane on each side, and a face that ends in a whole plane can have very different values.", "The cut breaks 7.4 Ca–As (3.00 Å) and 5.9 Ga–As (2.52 Å) bonds per nm², for the two new faces together.", "The slab is bare and stoichiometric. A learned potential (PET-OMat) chose its cut and starting positions, from which r²SCAN relaxed it, with its middle held. A reconstruction may have been missed."], "caution": "Some of these results are doubtful; see the notes after them.", "structure": {"cell": {"a": 3.975, "c": 16.729}, "sites": [["Ca", "2a", 0, 0, 0], ["Ga", "4f", "1/3", "2/3", 0.1769], ["As", "4f", "1/3", "2/3", 0.6153]], "relaxed_in": "r²SCAN", "starting_structure": "a guess, made by putting other elements into another crystal's structure, and relaxing or resizing it with learned potentials", "slab": {"atoms": 120, "thickness_A": 20.2, "surface_cell": {"a": 3.97, "b": 34.16, "gamma": 90.0}}}, "values": {"surface_energy_J_per_m2": 0.85, "ionisation_energy_eV": 3.29, "electron_affinity_eV": 3.03, "ionisation_energy_hse06_eV": 3.35, "electron_affinity_hse06_eV": 2.87, "work_function_eV": 3.99, "gap_at_face_eV": 0.0, "tensile_surface_stress_averaged_over_directions_N_per_m": 0.6, "outer_atoms_move_out_from_slab_middle_A": {"Ga": {"least": -0.7, "greatest": -0.54}, "Ca": -0.19}}, "ground_state": {"method": "r²SCAN", "program": "dft", "energy_above_hull_meV_per_atom": 0, "magnetic_order": "none"}, "notes_on_the_results": {"notes": ["The face has states of its own at the Fermi level. Moments or a larger reconstruction could open a gap and lower the energy.", "In the slab's middle the Fermi level lies 0.7 eV under the crystal's gap. In a thick crystal, charge would pass between the face and the inside and bend the bands, so the ionisation energy and the affinity may be too low by about as much.", "HSE06 was run on a mesh that is coarse for a slab with no gap, so its band edges are less sure.", "Another cut of this face, which the learned potential puts about as low or lower, wasn't calculated to the end or failed a check.", "The remaining notes are on the crystal's structure and ground state.", "In r²SCAN, a gap as narrow as this crystal's is often half the real one, or less."]}, "run_times": {"this_property": ["The learned potential PET-OMat, first guess at the structure, which DFT may not use (10 atoms): 10 s on 4 vCPUs (AMD EPYC).", "The learned potential PET-OMat, screening and relaxations of candidate slabs, 3 runs (at most 128 atoms): from 47 s (1 face) to 7.1 min (14 faces) on 16 vCPUs, summing to 10 min.", "r²SCAN relaxation in a fixed cell, 8 runs (cell with vacuum): from 30 s (30 atoms, 12 k-points, 6 steps) to 16 min (120 atoms, 20 k-points, 8 steps) on 16 vCPUs, summing to 28 min.", "r²SCAN single point, 11 runs: from 19 s (20 atoms, 120 k-points) to 18 min (120 atoms, 28 k-points, cell with vacuum) on 16 vCPUs (Intel Xeon), summing to 47 min.", "r²SCAN single point, 5 runs: from 18 s (20 atoms, 15 k-points, cell with vacuum) to 95 s (10 atoms, 1,064 k-points) on 4 vCPUs (Intel Xeon), summing to 3.9 min.", "HSE06 single point with band energies (10 atoms, 98 k-points, bands at 1 k-point): 29 s on 16 vCPUs (Intel Xeon).", "HSE06 single point with band energies (10 atoms, 98 k-points, bands at 3 k-points): 40 s on 16 vCPUs (AMD EPYC).", "r²SCAN single point with band energies, 2 runs (10 atoms, bands at 1 k-point): 7 s (98 k-points) and 8 s (128 k-points) on 4 vCPUs (Intel Xeon).", "r²SCAN single point with band energies (40 atoms, 40 k-points, bands at 26 k-points, cell with vacuum): 2.2 min on 16 vCPUs (Intel Xeon).", "HSE06 single point, 3 runs (cell with vacuum): from 1.8 min (20 atoms, 15 k-points) to 21 min (80 atoms, 6 k-points) on 16 vCPUs (Intel Xeon), summing to 26 min.", "Together these used 31 vCPU-hours.", "These runs were for 4 cuts of its faces together."]}}